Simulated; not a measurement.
{"formula": "Bi3O4F", "space_group": "P2/c", "property": "lattice thermal conductivity", "of": {"temperature_K": 300}, "method": {"name": "the phonons' Boltzmann equation with three-phonon, four-phonon and isotope scattering, and wave-like tunnelling between branches, on forces from r²SCAN", "program": "The DFT code, phono3py 4.13 and FourPhonon 1.3, with our own scripts for the force constants", "known_error": "In our tests near 300 K, some in PBEsol, crystals that were too anharmonic for this method or had imaginary modes came out at 0.3 to 4 times the measured value."}, "notes": ["The crystal is taken as perfectly ordered, and any mixing of its elements on one kind of site, as in a solid solution, would usually lower the conductivity, and greatly if their masses differ widely.", "An element's sites are numbered in the order in which the structure lists them.", "Wavevectors q are in the reciprocal axes of the conventional cell.", "The vibrations are calculated without spin–orbit coupling, which can shift them with such heavy atoms.", "The remaining notes are on the crystal's structure and ground state.", "With spin–orbit coupling a gap in r²SCAN is usually too narrow, so it needn't be nearer the real one than the gap without."], "caution": "Some of these results are doubtful; see the notes after them.", "values": {"conductivity_W_per_m_K": null}, "structure": {"cell": {"a": 9.195, "b": 5.624, "c": 5.659, "beta": 98.47}, "sites": [["Bi", "2e", 0, 0.2003, 0.25], ["Bi", "4g", 0.3105, 0.2906, 0.8671], ["O", "4g", 0.1305, 0.082, 0.949], ["O", "4g", 0.2134, 0.4336, 0.534], ["F", "2f", 0.5, 0.3896, 0.25]], "relaxed_in": "r²SCAN", "starting_structure": "a calculated one from the Materials Project"}, "ground_state": {"method": "r²SCAN", "program": "dft", "energy_above_hull_meV_per_atom": 14, "magnetic_order": "none"}, "notes_on_the_results": {"notes": ["The conductivity isn't settled, since at 300 K the calculated widths of its phonons are on average 8.2% of their frequencies, and we trust this perturbation theory only up to 8%. The fitted force constants give no imaginary phonon.", "The solution itself came to 0.98 W/(m K), as a mean over directions. That and the figures below may be far off, and count as no values. In our tests, crystals that were too anharmonic mostly came out at 0.4 to 0.9 times their measured conductivities, but CuI at 4 times. The force constants were fitted to the forces in 86 randomly displaced supercells, with Born charges found by perturbation theory with r²SCAN.", "By direction, the solution came to 0.71 W/(m K) along a, 0.86 along b and 1.42 along c, and its principal values are 0.66, 0.86 and 1.43. The lowest lies 6° from the normal to b and c.", "The heat capacity is 1.96 MJ/(m³ K). In displacements as large as classical thermal motion's, the cubic forces are 17% of the harmonic ones. The strongest bonds set that figure, which says little of a loosely held atom. Over all the modes, most of which carry little heat, the phonons' widths are on average 8.2% of their frequencies. Four-phonon collisions make 20% of the scattering of those that carry the heat.", "Half of the heat is carried by phonons below 40 cm⁻¹, and nine tenths below 321, in a spectrum that reaches 665. Half is carried by free paths of over 3.3 nm, in modes that hold 3.6% of the heat capacity. Half is carried by phonons that are faster than 1.5 km/s, and half by those that live longer than 2.4 ps. These medians follow whichever modes still carry the heat, so more scattering can raise them. Those figures are of the mean over directions. In the worst one, half of the heat is carried by modes that hold 1.5% of the heat capacity, and the carriers' velocities have a median component that way of 0.87 km/s, and their lifetimes a median of 2.6 ps. In the best, those are 3.2%, 1.3 km/s and 2.1 ps.", "By frequency, in steps of 50 cm⁻¹ from zero, the shares of the heat are 61, 13, 6, 3, 5, 1, 2, 1, 1 and 1%, with 4% above 500. By branch, counted from the lowest at each wavevector, the first 6 carry 15, 26, 15, 6, 4 and 2%, and the other 42 together 32%.", "These are the 8 modes with the largest shares of the heat on this mesh of 405 wavevectors, each with its number of equivalent wavevectors, its frequency, speed and lifetime, and their joint share: branch 3 at q = (0, 1/9, 0), ×2, 16 cm⁻¹, 2.3 km/s, 24 ps, 2.7%; branch 2 at q = (0, 1/9, 1/9), ×4, 16 cm⁻¹, 1.9 km/s, 19 ps, 2.5%; branch 3 at q = (0, 1/9, 1/9), ×4, 24 cm⁻¹, 2.7 km/s, 7.6 ps, 1.9%; branch 1 at q = (1/5, 0, 0), ×2, 11 cm⁻¹, 1.5 km/s, 32 ps, 1.6%; branch 2 at q = (0, 1/9, 0), ×2, 11 cm⁻¹, 1.6 km/s, 29 ps, 1.5%; branch 1 at q = (0, 0, 1/9), ×2, 7 cm⁻¹, 1.6 km/s, 24 ps, 1.3%; branch 2 at q = (1/5, 1/9, −1/9), ×4, 21 cm⁻¹, 1.7 km/s, 12 ps, 1.1%; branch 2 at q = (1/5, 1/9, 0), ×4, 15 cm⁻¹, 1.5 km/s, 14 ps, 1.1%. The modes nearest Γ also stand for the longer waves that the mesh misses, so their shares, and those of the lowest frequencies, depend on the mesh. The four-phonon rates are sampled at random, so the lifetime and share of a mode that is scattered mostly that way can be far off.", "It would be 19% higher without four-phonon scattering, the same with one isotope of each element, and 2% lower by relaxation times, which treat every collision as resisting the flow. Tunnelling between modes gives 35% of it, or 0.35 W/(m K), which is left out of the shares of the heat above. Our own correction for the longest sound waves, which phono3py's mesh samples poorly, gives 5% of the conductivity. In grains of 100 nm, whose walls scatter every phonon, it is 0.93 W/(m K), or 95% as much. That includes 0.35 W/(m K) of tunnelling, which was calculated again with the walls' scattering added to the modes' widths. Of the heat in those grains, tunnelling aside, half is carried below 43 cm⁻¹ and nine tenths below 335, and the lowest three branches carry 52%. With tunnelling, the conductivity within such a grain is 0.67 W/(m K) along a, 0.79 along b and 1.36 along c. Tunnelling isn't calculated again for the mean values without four-phonon scattering and with one isotope of each element, but is held at 0.35 W/(m K).", "By the fitted force constants, the lowest optical mode at Γ is 22 cm⁻¹, with 47% of its kinetic energy on O (35% on O1 and 12% on O2) and 47% on Bi (28% on Bi1 and 18% on Bi2); and the lowest mode of the waves that double the cell, at q = (1/2, 0, 0), is 19 cm⁻¹, moving the atoms mostly along b, with 88% of its kinetic energy on Bi (53% on Bi2 and 35% on Bi1) and 11% on O. Under 40 cm⁻¹ the fit can be off by tens of cm⁻¹, and can hide a weak instability. A mode can be low because its atoms are heavy, so these shares needn't show which atom is held most loosely.", "At 300 K its phonons are strongly damped. Heat then also shifts their frequencies, which is left out, and can change the value by a third or more.", "A separate calculation of its harmonic spectrum, by frozen waves, found no imaginary mode at its own wavevectors.", "The remaining notes are on the crystal's structure and ground state.", "Learned potentials relaxed some other structures of this formula and put them higher, and DFT didn't calculate them, so one may still be lower.", "Without spin–orbit coupling, a wide gap in r²SCAN of an oxide of Bi is typically within about 10% of the measured edge of absorption."]}, "run_times": {"this_property": ["Drawing of randomly displaced supercells: 2 s on 4 vCPUs (Intel Xeon).", "r²SCAN single point, 22 runs: from 15 s (48 atoms, 4 k-points) to 31 s (80 atoms, 2 k-points) on 4 vCPUs (AMD EPYC), summing to 8.8 min.", "r²SCAN single point, 68 runs: from 8 s (80 atoms, 3 k-points) to 23 s (80 atoms, 6 k-points) on 16 vCPUs (AMD EPYC), summing to 17 min.", "r²SCAN DFPT permittivity and Born charges with their ground state (16 atoms, 60 k-points, further k-points of its own for the field's response): 23 s on 16 vCPUs (AMD EPYC).", "phono3py and FourPhonon, phonon Boltzmann transport with three-phonon scattering and randomly sampled four-phonon processes, after a fit of force constants to given forces (16 atoms, 405 three-phonon q-points): 5.3 min on 16 vCPUs (AMD EPYC).", "Together these used 6.6 vCPU-hours."]}}